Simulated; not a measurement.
{"formula": "TiN", "space_group": "P6_3/mmc", "property": "relaxed structure and formation energy", "method": {"name": "r²SCAN", "program": "dft", "known_error": "On compounds other than oxides and halides in our tests, it missed measured formation enthalpies by 0.06 eV per atom and volumes by 1.6% on average. Its competing phases and elements may have used any of our builds. Put on one zero, their energies agreed within 0.13 meV per atom in nine of ten, but about one magnetic run in fifty ended in another state."}, "notes": ["A learned potential took the relaxation's first steps, and DFT finished it. No distortion of lower symmetry was looked for, except any that an order of spins or orbitals brings, so the crystal may be unstable against one.", "The hull is built from a list of measured and predicted phases of these elements, in the same method. Most of those were relaxed by a learned potential and then loosely by DFT, which in a few left the potential's cell as it was.", "In our tests the cohesive energies of 22 transition metals missed by 0.4 eV per atom on average, and a compound carries its elements' errors in proportion.", "The states at the Fermi level are averaged over about 0.1 eV.", "The formation energy is relative to ω-Ti (lower in r²SCAN than its usual form) and N₂ molecules."], "structure": {"cell": {"a": 3.492, "c": 4.212}, "sites": [["Ti", "2c", "1/3", "2/3", 0.25], ["N", "2d", "1/3", "2/3", 0.75]], "relaxed_in": "r²SCAN", "before_relaxation": {"source": "a calculated one from the Alexandria database", "space_group": "P6_3/mmc", "cell": {"a": 3.514, "c": 4.227}, "sites": [["Ti", "2c", "1/3", "2/3", 0.25], ["N", "2d", "1/3", "2/3", 0.75]]}}, "values": {"formation_energy_eV_per_atom": -1.832, "energy_above_hull_meV_per_atom": 110, "cohesive_energy_eV_per_atom": 6.57, "band_gap_eV": 0.0, "states_at_fermi_level_per_eV_per_atom": 0.48, "unenhanced_sommerfeld_coefficient_mJ_per_K2_per_mol_of_atoms": 1.13, "density_g_per_cm3": 4.62, "volume_Å3_per_atom": 11.12, "magnetic_order": "none", "dimensions_of_bonding": 3, "is_polar": false, "nearest_neighbours_Å": {"Ti–N": 2.02}, "neighbours": {"Ti": "5 N (3 at 2.02 and 2 at 2.11 Å) and 12 Ti (6 at 2.92 and 6 at 3.49 Å) [TiN₅ trigonal bipyramid]", "N": "5 Ti (3 at 2.02 and 2 at 2.11 Å)"}, "lowest_mixture_of_other_formulas": [{"formula": "Ti10N11", "space_group": "P-1", "share_of_atoms": 0.656, "formation_energy_eV_per_atom": -1.888, "structure_is_from": "our own calculations"}, {"formula": "Ti6N5", "space_group": "C2/m", "share_of_atoms": 0.344, "formation_energy_eV_per_atom": -1.854, "structure_is_from": "Alexandria"}], "energy_above_that_mixture_meV_per_atom": 44}, "measured": ["Measured on TiN (B1, Fm-3m): Sommerfeld coefficient 1.65 mJ/(K²·mol of atoms) (low-temperature specific heat).", "Measured on TiN (Fm-3m): Sommerfeld coefficient 1.25 mJ/(K²·mol of atoms) (low-temperature specific heat).", "Measured on TiN (rock-salt (B1), Fm-3m): band gap 0 eV (a metal, no gap).", "Measured on TiN (NaCl type, Fm-3m): cohesive energy 6.62 eV per atom.", "Measured on TiN (rock-salt, Fm-3m): cohesive energy 6.7 eV per atom.", "Measured on TiN (NaCl type, Fm-3m): cohesive energy 6.6 eV per atom.", "Measured on TiN (Fm-3m): density 5.43 g/cm³ (theoretical (fully dense) value).", "Measured on TiN (cubic, Fm-3m): density 5.4 g/cm³ (293 K).", "Measured on TiN (NaCl type, Fm-3m): formation enthalpy -336 kJ/mol (298 K).", "Measured on TiN (Fm-3m): formation enthalpy -337.86 kJ/mol (298 K).", "Measured on TiN (cubic, Fm-3m): formation enthalpy -1.752 eV/atom (298 K).", "Measured on TiN (Fm-3m): volume 9.51 Å³/atom (diffraction).", "Measured on TiN (Fm-3m): volume 9.49 Å³/atom (diffraction)."], "notes_on_the_results": {"notes": ["Through its 5 N, Ti shares edges with 6 Ti, and corners with 8 Ti (Ti–N–Ti 120 to 180°).", "The crystal lies 110 meV per atom above another structure of this formula, a measured one (COD 1100036) in space group Fm-3m. That structure has a formation energy of −1.943 eV per atom and 9.5 Å³ per atom, and is listed with 2 atoms in its primitive cell. On its own mesh of k-points, that structure's gap is zero in r²SCAN.", "No lower state came from starting with parallel spins. The first, coarse run had moments, which died in the relaxation."]}, "run_times": {"relaxation_and_ground_state": ["The learned potential PET-MAD, first guess at the structure, which DFT may not use (4 atoms): 9 s on 4 vCPUs (Intel Xeon).", "r²SCAN single point, 4 runs (4 atoms): from 4 s (900 k-points, light settings) to 6 s (294 k-points, spin-polarised) on 4 vCPUs (AMD EPYC), summing to 20 s.", "r²SCAN relaxation, 2 runs (4 atoms, 1,089 k-points, spin-polarised, 5 steps): 10 to 11 s each on 4 vCPUs (AMD EPYC).", "r²SCAN relaxation (4 atoms, 5,776 k-points, 6 steps): 8 s on 16 vCPUs (AMD EPYC).", "r²SCAN single point with band energies (4 atoms, 1,210 k-points, bands at 380 k-points): 6 s on 4 vCPUs (AMD EPYC).", "Together these used 5.9 vCPU-minutes."]}}